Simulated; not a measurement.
{"formula": "Ca2Ir3AgGe4", "space_group": "P-4m2", "property": "Bader charges", "method": {"name": "r²SCAN, with Bader's analysis of the density", "program": "our DFT code", "known_error": "In our tests on over 100 crystals, our DFT code's and VASP's mean charges of an element differed by 0.01 e in the median, and by about 0.3 e at most, in perchlorates, where our DFT code's match a calculation with all the electrons."}, "notes": ["Sites are numbered by element in the order of the structure's list, and are given only where an element's atoms differ by 0.05 e or more.", "A Bader charge is not an oxidation state: in a salt it's usually smaller, and in an alloy it also counts how the atoms share the space.", "Our own script averages the atoms' charges, and gives any maximum of the density on a bond between two like atoms of a non-metal or metalloid to those atoms.", "Electrons between the atoms, as in an electride, count as an atom's unless the density has a maximum there.", "The values leave out spin–orbit coupling."], "values": {"mean_charges_e": {"Ca": 1.45, "Ir": -1.2, "Ag": -0.19, "Ge": 0.22}, "charges_of_unlike_sites_e": {"Ir1": -0.97, "Ir2": -1.31, "Ge1": 0.36, "Ge2": 0.36, "Ge3": 0.08}, "mean_basin_volumes_Å3": {"Ca": 13.4, "Ir": 24.7, "Ag": 18.8, "Ge": 16.5}}, "structure": {"cell": {"a": 4.269, "c": 10.184}, "sites": [["Ca", "2g", 0, 0.5, 0.2578], ["Ir", "1a", 0, 0, 0], ["Ir", "2g", 0, 0.5, 0.6249], ["Ag", "1b", 0.5, 0.5, 0], ["Ge", "1c", 0.5, 0.5, 0.5], ["Ge", "1d", 0, 0, 0.5], ["Ge", "2g", 0, 0.5, 0.8626]], "relaxed_in": "r²SCAN", "starting_structure": "a calculated one from the Alexandria database"}, "ground_state": {"method": "r²SCAN", "program": "our DFT code", "energy_above_hull_meV_per_atom": 100, "magnetic_order": "none"}, "run_times": {"this_property": ["Our DFT code, r²SCAN single point with Bader charges (10 atoms, 486 k-points): 64 s on 4 vCPUs (Intel Xeon)."]}}